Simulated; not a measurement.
{"formula": "MnOF", "space_group": "Pm", "property": "magnetic ground state among collinear orders", "method": {"name": "r²SCAN+U (U = 1.7 eV on Mn)", "program": "dft", "known_error": "On oxides and halides with a U in our tests, it told rightly whether a magnet has a net moment or is an antiferromagnet in 158 of 184, missed measured ordered moments by 0.3 μB on average, and gave an order to 10 of 11 that really have none. Its competing phases and elements may have used any of our builds. Put on one zero, their energies agreed within 0.13 meV per atom in nine of ten, but about one magnetic run in fifty ended in another state."}, "notes": ["The moments are spins alone, and a site's is that within a sphere whose radius is about 0.4 of its atom's shortest bond.", "A label such as Mn1 counts that element's sites, in the structure's order.", "The polarisation is averaged over about 0.1 eV."], "caution": "Some of these results are doubtful; see the notes after them.", "structure": {"cell": {"a": 4.741, "b": 3.01, "c": 14.142, "beta": 96.21}, "sites": [["Mn", "1a", 0, 0, 0], ["Mn", "1a", 0.052, 0, 0.6664], ["Mn", "1a", 0.1001, 0, 0.331], ["Mn", "1b", 0.485, 0.5, 0.1638], ["Mn", "1b", 0.5256, 0.5, 0.8324], ["Mn", "1b", 0.5767, 0.5, 0.5012], ["O", "1a", 0.2972, 0, 0.1003], ["O", "1a", 0.3378, 0, 0.767], ["O", "1a", 0.3902, 0, 0.4351], ["O", "1a", 0.7052, 0, 0.9006], ["O", "1a", 0.7689, 0, 0.5658], ["O", "1b", 0.2437, 0.5, 0.2677], ["F", "1a", 0.7306, 0, 0.23], ["F", "1b", 0.1927, 0.5, 0.9382], ["F", "1b", 0.2507, 0.5, 0.6044], ["F", "1b", 0.8012, 0.5, 0.0679], ["F", "1b", 0.8551, 0.5, 0.7295], ["F", "1b", 0.8965, 0.5, 0.3898]], "relaxed_in": "r²SCAN+U (U = 1.7 eV on Mn)", "starting_structure": "a calculated one from the Materials Project"}, "values": {"magnetic_order": "ferrimagnetic", "kind_of_order_is_decided_in_this_method": false, "net_moment_μB_per_formula_unit": 2.67, "magnetisation_T": 0.93, "site_moments_μB": {"Mn1": 3.45, "Mn2": -3.26, "Mn3": 3.38, "Mn4": 3.56, "Mn5": 3.4, "Mn6": 3.44, "O1": -0.12, "O3": -0.08, "O4": -0.04, "O6": -0.17, "F1": 0.04, "F2": 0.07, "F3": -0.03, "F4": 0.06, "F6": 0.04}, "spin_polarisation_at_fermi_level_percent": 100, "whole_band_gap_of_the_insulating_spin_eV": 1.92, "list_of_orders": [{"order": "spins opposed in none of the Mn1–Mn1 pairs at 3.02 Å, none of the Mn2–Mn6 pairs at 3.42 Å, all of the Mn2–Mn5 pairs at 3.43 Å, none of the Mn1–Mn5 pairs at 3.44 Å, none of the Mn3–Mn4 pairs at 3.84 Å, none of the Mn2–Mn6 pairs at 3.90 Å and all of the Mn2–Mn5 pairs at 3.91 Å", "energy_meV_per_magnetic_atom": -2.3}, {"order": "the ground state's order (spins opposed in none of the Mn1–Mn1 pairs at 3.02 Å, all of the Mn2–Mn6 pairs at 3.42 Å, all of the Mn2–Mn5 pairs at 3.43 Å, none of the Mn1–Mn5 pairs at 3.44 Å, none of the Mn3–Mn4 pairs at 3.84 Å, all of the Mn2–Mn6 pairs at 3.90 Å and all of the Mn2–Mn5 pairs at 3.91 Å)", "energy_meV_per_magnetic_atom": -1.6}, {"order": "spins opposed in none of the Mn1–Mn1 pairs at 3.02 Å, none of the Mn2–Mn6 pairs at 3.42 Å, all of the Mn2–Mn5 pairs at 3.43 Å, all of the Mn1–Mn5 pairs at 3.44 Å, none of the Mn3–Mn4 pairs at 3.84 Å, none of the Mn2–Mn6 pairs at 3.90 Å and all of the Mn2–Mn5 pairs at 3.91 Å", "energy_meV_per_magnetic_atom": -1.5}, {"order": "parallel spins", "energy_meV_per_magnetic_atom": 0}, {"order": "spins opposed in all of the Mn1–Mn1 pairs at 3.02 Å, half of the Mn2–Mn6 pairs at 3.42 Å, half of the Mn2–Mn5 pairs at 3.43 Å, half of the Mn1–Mn5 pairs at 3.44 Å, half of the Mn3–Mn4 pairs at 3.84 Å, half of the Mn2–Mn6 pairs at 3.90 Å and half of the Mn2–Mn5 pairs at 3.91 Å", "energy_meV_per_magnetic_atom": 81}]}, "ground_state": {"method": "r²SCAN+U", "program": "dft", "energy_above_hull_meV_per_atom": 39}, "notes_on_the_results": {"notes": ["By their coarse meshes of k-points, the list's energies can be several meV off.", "Another structure of this formula, one from the Materials Project in space group Cmmm, lies 26 meV per atom below the crystal.", "The magnetic order is undecided, since the lowest states are too close to rank with confidence. One of them has opposed spins and no net moment, and the values are for another. Spins are parallel out to 3.01 Å, and opposed in all of the Mn2–Mn6 pairs at 3.41 Å and in all of the Mn2–Mn5 pairs at 3.42 Å.", "This is the lowest state found from 49 collinear starts. The list's distances and energies, per Mn, are from rougher runs with fewer k-points, on the structure relaxed from parallel spins. With the two compared states relaxed and with the full k-points, this state lies 3.1 meV per Mn below parallel spins. The order that is lowest in the list has no final run to set against this one, so the pattern of the opposed spins is in doubt. The list leaves out further states, from −0.1 up.", "The electrons with a U may settle in several states, and this is the lowest that a search found in this cell.", "It is a half-metal, with its gap in the minority spin.", "The crystal comes out as a metal with its U, which suits insulators: a U favours moments, and an order of charges or orbitals that would open a gap can be missed."]}}